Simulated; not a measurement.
{"formula": "Sr3Ca3As4P2", "space_group": "P-62m", "property": "Bader charges", "method": {"name": "r²SCAN+rVV10, with Bader's analysis of the density", "program": "our DFT code", "known_error": "In our tests on over 100 crystals, our DFT code's and VASP's mean charges of an element differed by 0.01 e in the median, and by about 0.3 e at most, in perchlorates, where our DFT code's match a calculation with all the electrons."}, "notes": ["A Bader charge is not an oxidation state: in a salt it's usually smaller, and in an alloy it also counts how the atoms share the space.", "Our own script averages the atoms' charges, and gives any maximum of the density on a bond between two like atoms of a non-metal or metalloid to those atoms."], "caution": "The crystal's structure or ground state is in some doubt; see the notes after the results.", "structure": {"cell": {"a": 7.951, "c": 6.034}, "sites": [["Sr", "3f", 0.3527, 0, 0], ["Ca", "3g", 0.6948, 0, 0.5], ["As", "4h", "1/3", "2/3", 0.2945], ["P", "2e", 0, 0, 0.1931]], "relaxed_in": "r²SCAN+rVV10", "starting_structure": "a calculated one from the Open Quantum Materials Database"}, "values": {"mean_charges_e": {"Sr": 1.4, "Ca": 1.42, "As": -1.4, "P": -1.43}, "mean_basin_volumes_Å3": {"Sr": 20.0, "Ca": 15.3, "As": 38.0, "P": 36.3}}, "ground_state": {"method": "r²SCAN+rVV10", "program": "our DFT code", "energy_above_hull_meV_per_atom": 18, "magnetic_order": "none"}, "notes_on_the_results": {"notes": ["The remaining notes are on the crystal's structure and ground state.", "In r²SCAN+rVV10, a gap as narrow as this crystal's is often half the real one, or less."]}, "run_times": {"this_property": ["Our DFT code, r²SCAN+rVV10 single point with Bader charges (12 atoms, 150 k-points): 33 s on 4 vCPUs (AMD EPYC)."]}}